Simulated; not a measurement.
{"formula": "FeGeF6", "space_group": "P-1", "property": "effective masses", "method": {"name": "r²SCAN+U without spin–orbit coupling or phonons, as the bare bands' conductivity masses, averaged over each edge's carriers at 300 K", "program": "The DFT code and BoltzTraP2 26.3.1"}, "notes": ["A carrier's mass is the harmonic mean over directions.", "The distance to the next band is the least at one k-point, among the states within 0.1 eV of the edge.", "The moments are held in their order, which a real crystal may have lost at 300 K. Another order, even of nearly the same energy, can halve or double a heavy mass.", "Values are capped at 50 mₑ. A heavier mass is only rough, and the interpolation's noise can make it far too light.", "These masses can depend strongly on the U, and with the same U two codes differed by a quarter in one of our tests. Real carriers in such a crystal may hop as small polarons, which are left out.", "The remaining notes are on the crystal's structure and ground state.", "In our tests on five chlorides and bromides, the gap in r²SCAN with a U was up to 1.5 eV too narrow. We have tested no fluoride, whose gap may be several eV too narrow.", "r²SCAN+U can choose the wrong magnetic order, or give one to a crystal that really has none.", "With a U, an order of the d orbitals can distort a crystal far more than it really does."], "caution": "Some of these results are doubtful; see the notes after them.", "structure": {"cell": {"a": 4.933, "b": 5.004, "c": 5.334, "alpha": 63.06, "beta": 62.73, "gamma": 60.84}, "sites": [["Fe", "1a", 0, 0, 0], ["Ge", "1h", 0.5, 0.5, 0.5], ["F", "2i", 0.1412, 0.3972, 0.7351], ["F", "2i", 0.2658, 0.8509, 0.2712], ["F", "2i", 0.4033, 0.7312, 0.7262]], "relaxed_in": "r²SCAN+U (U = 2.5 eV on Fe)", "starting_structure": "a calculated one, made by putting other elements into a structure from the Materials Project or the Crystallography Open Database and relaxing it with the learned potential PET-OMat"}, "values": {"electron_mass_mₑ": 0.61, "electron_masses_by_direction_mₑ": {"at 11° from the normal to the ab plane": 0.57, "at 11° from the normal to the ac plane": 0.62, "at 10° from a": 0.66}, "electron_density_of_states_mass_mₑ": 0.6, "effective_density_of_conduction_states_at_300_K_per_cm3": 1.2e+19, "distance_to_the_next_conduction_band_of_its_spin_eV": 0.61, "hole_mass_mₑ": "over 50", "hole_masses_by_direction_mₑ": {"along b": 22, "at 33° from the normal to the ab plane": "over 50", "at 43° from a": "over 50"}, "hole_density_of_states_mass_mₑ": 25, "effective_density_of_valence_states_at_300_K_per_cm3": 3.1e+21, "distance_to_the_next_valence_band_of_its_spin_eV": 1.98}, "ground_state": {"method": "r²SCAN+U", "program": "dft", "energy_above_hull_meV_per_atom": 0, "magnetic_order": "antiferromagnetic"}, "notes_on_the_results": {"notes": ["Holes: 22.2 mₑ along b, 130 at 33° from the normal to the ab plane and 3700 at 43° from a, with a harmonic mean of 57. Their density-of-states mass, with all bands and valleys, is 24.9 mₑ. At the edge's own wavevector, the next band of its spin lies 2.01 eV lower. Among the states within 0.1 eV of the edge, that vertical distance falls to about 1.98 eV.", "The magnetic cell is twice as large as the crystal's primitive cell. That folds the bands, so the next band can be the same one, brought from another wavevector.", "The remaining notes are on the crystal's structure and ground state.", "The crystal's relaxation began in space group R-3 with 8 atoms in the primitive cell, and didn't keep that symmetry."], "on_the_method": {"known_error": "We have no test on magnets or on bands as narrow as its holes', whose masses depend strongly on the functional and the U, and whose real carriers often hop as small polarons."}}, "run_times": {"this_property": ["r²SCAN+U single point with band energies, 6 runs (16 atoms, 224 k-points, spin-polarised): from 15 s (bands at 1 k-point) to 32 s (bands at 320 k-points) on 16 vCPUs (AMD EPYC), summing to 2.5 min.", "BoltzTraP2, band interpolation and Boltzmann transport (16 atoms, 4 bands, 471 irreducible k-points): 10 s on 4 vCPUs (AMD EPYC).", "Together these used 40 vCPU-minutes."]}}